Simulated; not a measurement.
{"formula": "SnWO4", "space_group": "Cmmm", "property": "Bader charges", "method": {"name": "r²SCAN, with Bader's analysis of the density", "program": "our DFT code", "known_error": "In our tests on over 100 crystals, our DFT code's and VASP's mean charges of an element differed by 0.01 e in the median, and by about 0.3 e at most, in perchlorates, where our DFT code's match a calculation with all the electrons."}, "notes": ["Sites are numbered by element in the order of the structure's list, and are given only where an element's atoms differ by 0.05 e or more.", "A Bader charge is not an oxidation state: in a salt it's usually smaller, and in an alloy it also counts how the atoms share the space.", "Our own script averages the atoms' charges, and gives any maximum of the density on a bond between two like atoms of a non-metal or metalloid to those atoms.", "The values leave out spin–orbit coupling.", "The remaining notes are on the crystal's structure and ground state.", "The ground state's two gaps alone don't show whether spin–orbit coupling has inverted the bands.", "r²SCAN can choose the wrong magnetic order, or give one to a crystal that really has none."], "caution": "The crystal's structure or ground state is in some doubt; see the notes after the results.", "values": {"mean_charges_e": {"Sn": 2.58, "W": 2.43, "O": -1.25}, "charges_of_unlike_sites_e": {"Sn1": 2.55, "Sn2": 2.6}, "mean_basin_volumes_Å3": {"Sn": 9.7, "W": 10.8, "O": 12.5}}, "structure": {"cell": {"a": 7.02, "b": 6.753, "c": 5.949}, "sites": [["Sn", "2a", 0, 0, 0], ["Sn", "2d", 0, 0, 0.5], ["W", "4l", 0, 0.5, 0.2796], ["O", "4g", 0.3085, 0, 0], ["O", "4h", 0.2834, 0, 0.5], ["O", "8n", 0, 0.2068, 0.253]], "relaxed_in": "r²SCAN", "starting_structure": "a calculated one from the Alexandria database"}, "ground_state": {"method": "r²SCAN", "program": "our DFT code", "energy_above_hull_meV_per_atom": 181, "magnetic_order": "antiferromagnetic"}, "notes_on_the_results": {"notes": ["The remaining notes are on the crystal's structure and ground state.", "The crystal's relaxation began in space group Cmmm with 6 atoms in the primitive cell, and didn't keep that symmetry.", "Another structure of this formula, a measured one (COD 9007595) in space group Pnna, lies 179 meV per atom below the crystal.", "Against the structure on which the magnetic orders were first compared, the lowest one's relaxation strains the crystal by up to 3.0% and shifts atoms by up to 0.18 Å.", "In r²SCAN, a gap as narrow as this crystal's is often half the real one, or less."]}, "run_times": {"this_property": ["Our DFT code, r²SCAN single point with Bader charges (24 atoms, 300 k-points, spin-polarised): 46 s on 16 vCPUs (AMD EPYC)."]}}